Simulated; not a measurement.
{"material": "amorphous SiO₂/largely crystalline HfO₂ with an oxide layer of 75% Ho and 25% Gd", "family": "dipole layers between amorphous silica and largely crystalline hafnia", "design": {"dopant": "Ho", "codopant": "Gd", "share": 25}, "added_cations_1e14_per_cm2": {"Gd": 1.81, "Ho": 5.44}, "method": "Learned potentials made this structure. NEP89 quenched the two films, and PET-MAD relaxed them, and then, with every mass set to 25 u, melted the middle of the stack at 5000 K, held it at 3200 K for 4.5 ps, cooled it to 1400 K in 9 ps and then to 100 K, and relaxed it. r²SCAN in VASP at 420 eV (PAW, Γ point, dipole correction) then relaxed it for up to 12 steps, towards 0.12 eV/Å. Atoms tagged 0 stayed where the potentials put them, and those tagged 2 moved as one body. A threshold shift is the vacuum step of a blank, which is the same stack with a layer of HfO₂, less this stack's. The learned potential is poor for open 4f shells, so it melted Y in place of Gd, and only the DFT relaxation tells the two apart. There Gd is trivalent, with its 4f electrons held in the core, so their levels are left out of the gap. The learned potential is poor for open 4f shells, so it melted Y in place of Ho, and only the DFT relaxation tells the two apart. There Ho is trivalent, with its 4f electrons held in the core, so their levels are left out of the gap. Our DFT code has no PAW file of Eu, Gd or Yb with 4f in the core, so VASP calculated these cells. The undoped ones are our DFT code's.", "check_against_measurements": "This method missed its check: for six elements, differences between mean shifts were 0.32 V off, where 0.25 was allowed and predicting no change gives 0.44. That supports a large change's direction, and not its size. The other quantities are unchecked. Measured with Gd alone, in other stacks: about −0.35 V from a cap of unknown dose, though +0.11 V without the gate's silicon overlayer (Caraveo-Frescas et al., Applied Physics Letters, 2012). No measured shift was compared for Ho.", "limits": "There is no silicon channel, gate metal or fixed charge, and the layer was put at the interface by hand. The potentials have no explicit long-range electrostatics. PET-MAD's energies favour large dipoles more than r²SCAN's do, so it probably exaggerates differences between layers. The slab's free faces can set its gap. The melt's height is fixed by an assumed volume for each oxide, which the added thickness mostly repeats.", "note": "This is one small glass. Its step scatters from glass to glass by 0.6 to 1.2 V, depending on the layer, so only the mean of many is a prediction. A state's shares are of its weight inside VASP's PAW spheres, and another division would give other shares.", "caution": "Some of these results are doubtful; see the notes after them.", "zero_of_the_shifts": "The blank only adds HfO₂ to HfO₂, which should shift nothing, yet its vacuum step lies 0.26 ± 0.05 V from that of the stack with no layer, for an unknown cause. So the zero of these shifts is unsure by about that much, and those from the blank were mostly more negative than the measured ones. This layer's mean shift is negative from the blank and positive from the stack with no layer, so the calculation doesn't show which way it moves a threshold.", "threshold_shift_of_all_cells_V": {"mean": -0.245, "standard_error": 0.076, "cells": 127, "mean_from_the_stack_with_no_layer": 0.015}, "r2SCAN": {"vacuum_step_hafnia_less_silica_eV": -2.98, "slab_gap_eV": 3.373, "highest_filled_state_shares": {"Si": 0.0, "O": 0.9, "Hf": 0.03, "Ho": 0.07, "Gd": 0.0}, "lowest_empty_state_shares": {"Si": 0.0, "O": 0.15, "Hf": 0.85, "Ho": 0.0, "Gd": 0.0}, "threshold_shift_V": 0.578, "largest_force_left_eV_per_angstrom": 0.178, "dopants": {"Gd": {"effective_coordination_number": 6.23, "oxygen_bond_angstrom": 2.374, "share_of_its_oxygens_on_Si": 0.73, "share_of_its_oxygens_on_Hf": 0.4}, "Ho": {"effective_coordination_number": 5.16, "oxygen_bond_angstrom": 2.24, "share_of_its_oxygens_on_Si": 0.59, "share_of_its_oxygens_on_Hf": 0.47}}, "Si_O_Si_bridges": 39, "oxygens_on_one_Si": 19, "O_O_bonds": 0}, "structure_from_the_learned_potentials": {"cell_angstrom": [10.5, 10.5, 29.0], "elements": "Si O O O O O Si Si Si O O Si O O O O Si O Si O O Si Si O O O Si O O Si O O Si Si O Si O Si O O Si Si Si O O O O O Si O O O O O O O O O Si O O O Si O Si O Si O O O Si O Hf Hf Hf O O O O O O O O O O O O Hf Hf Hf O O Hf Hf Hf O Hf Hf O Hf Hf O O O O O Hf O O O Hf Hf O Hf O O O Hf O Hf O O O O O O O O Hf O O O O O O Hf Hf Hf O Hf O O O O O Ho O O O O O Ho O O Gd Ho Gd O Ho Ho O Ho O O", "tags": "11100010111010010101100000010100011110001100100101010010101101101001010122221122211221111112112221212121112211112111221221111222221221212221112211111111111111111111", "positions_angstrom": [[0.747, 5.083, 12.524], [9.009, 5.293, 9.739], [5.198, 9.332, 10.063], [1.648, 9.165, 5.525], [3.771, 7.743, 5.148], [7.476, 1.032, 5.788], [8.498, 3.202, 15.197], [8.667, 5.42, 8.202], [7.705, 0.011, 11.742], [1.534, 10.497, 13.877], [6.662, 3.665, 10.767], [5.131, 8.196, 5.934], [4.08, 0.132, 14.337], [7.151, 5.95, 8.082], [3.136, 3.356, 7.091], [0.141, 10.47, 16.108], [9.757, 3.975, 6.179], [7.831, 3.754, 13.544], [4.71, 3.02, 7.063], [4.097, 4.024, 10.663], [1.978, 4.439, 9.185], [0.182, 9.459, 6.141], [2.316, 7.725, 5.844], [6.136, 0.165, 7.811], [9.752, 8.157, 5.804], [8.655, 4.036, 7.368], [6.038, 0.501, 6.251], [3.522, 10.043, 11.931], [9.465, 2.635, 5.374], [2.957, 5.175, 10.254], [4.958, 1.707, 6.125], [1.26, 6.576, 5.425], [10.224, 6.617, 5.989], [4.948, 9.296, 11.692], [5.024, 5.424, 13.141], [5.349, 3.007, 10.179], [1.359, 5.092, 14.1], [5.891, 5.716, 7.093], [1.317, 1.88, 8.392], [0.708, 3.971, 6.896], [6.033, 0.145, 9.465], [5.733, 6.819, 13.331], [0.189, 0.71, 8.551], [9.818, 6.382, 7.561], [7.306, 1.996, 15.031], [0.458, 9.828, 7.717], [9.933, 0.17, 5.426], [2.482, 1.899, 12.585], [9.016, 1.282, 6.142], [5.685, 7.294, 14.941], [6.062, 6.858, 5.919], [0.039, 0.671, 10.171], [9.345, 1.273, 7.762], [4.539, 5.926, 7.984], [3.314, 6.751, 9.805], [2.402, 7.455, 7.454], [9.036, 9.819, 12.333], [9.585, 5.311, 5.251], [3.004, 0.47, 13.161], [4.84, 7.875, 12.441], [4.741, 8.423, 7.505], [7.538, 10.493, 10.116], [1.53, 10.018, 15.482], [5.104, 2.772, 8.607], [6.924, 2.406, 13.416], [5.697, 9.625, 5.428], [1.774, 3.389, 7.961], [2.181, 5.28, 11.714], [5.662, 4.224, 6.493], [6.324, 9.901, 12.375], [3.788, 7.325, 8.261], [5.371, 1.348, 10.407], [4.434, 4.468, 23.413], [7.934, 9.72, 23.431], [6.184, 1.803, 22.316], [7.934, 0.688, 22.038], [2.658, 2.115, 20.152], [4.979, 3.951, 15.535], [6.186, 8.426, 23.8], [4.435, 3.215, 21.828], [7.938, 8.47, 21.845], [4.396, 7.77, 17.886], [9.407, 9.212, 18.892], [6.182, 5.615, 23.845], [6.181, 0.369, 23.852], [7.294, 6.78, 12.804], [4.379, 2.165, 18.07], [4.705, 8.439, 19.754], [5.953, 0.662, 18.562], [8.954, 5.087, 17.523], [6.167, 7.121, 20.25], [4.434, 0.687, 22.031], [1.202, 6.598, 15.689], [3.007, 6.232, 18.285], [4.434, 9.722, 23.428], [0.934, 0.689, 22.031], [0.934, 4.469, 23.418], [0.855, 3.336, 19.735], [4.436, 8.467, 21.844], [7.974, 7.919, 19.517], [7.932, 4.468, 23.416], [5.332, 2.38, 13.333], [2.684, 0.372, 23.849], [2.607, 2.688, 15.286], [5.578, 0.031, 16.749], [3.107, 6.02, 16.347], [2.686, 7.058, 22.325], [9.68, 3.176, 23.791], [9.713, 7.106, 20.254], [2.708, 0.118, 16.532], [4.283, 3.469, 19.648], [0.705, 8.308, 19.541], [9.687, 8.428, 23.801], [8.005, 2.984, 19.663], [7.805, 1.366, 18.47], [1.251, 10.186, 19.076], [7.935, 5.943, 22.033], [9.683, 1.806, 22.32], [1.181, 7.23, 17.906], [9.686, 7.059, 22.326], [2.686, 5.616, 23.846], [9.689, 4.354, 19.321], [4.138, 10.33, 19.339], [9.797, 1.93, 20.147], [4.718, 5.063, 18.58], [2.685, 3.176, 23.783], [0.929, 3.216, 21.834], [9.685, 0.371, 23.852], [2.684, 1.805, 22.314], [7.934, 3.216, 21.831], [1.134, 2.289, 17.93], [9.684, 5.616, 23.846], [0.936, 5.941, 22.032], [2.404, 4.604, 19.471], [0.934, 8.466, 21.844], [0.818, 3.145, 15.91], [0.934, 9.723, 23.427], [6.185, 7.058, 22.324], [6.183, 3.174, 23.785], [2.67, 0.856, 18.421], [6.048, 2.266, 20.143], [7.983, 6.786, 17.889], [4.435, 5.941, 22.027], [2.684, 8.428, 23.798], [7.989, 4.716, 15.783], [0.2, 1.546, 12.146], [7.279, 4.203, 18.331], [10.014, 7.382, 15.164], [7.826, 1.534, 12.35], [2.117, 8.478, 15.4], [0.002, 3.739, 11.993], [9.831, 0.664, 17.994], [9.278, 2.864, 16.743], [6.539, 9.429, 19.331], [4.385, 8.871, 15.827], [4.745, 1.846, 15.644], [3.639, 3.927, 13.507], [10.147, 6.258, 12.369], [8.234, 4.883, 11.611], [5.833, 5.452, 16.559], [9.982, 2.758, 14.464], [9.107, 7.861, 13.336], [0.419, 4.957, 16.707], [2.761, 7.497, 20.067]]}, "structure_after_r2SCAN": {"cell_angstrom": [10.5, 10.5, 29.0], "elements": "Si O O O O O Si Si Si O O Si O O O O Si O Si O O Si Si O O O Si O O Si O O Si Si O Si O Si O O Si Si Si O O O O O Si O O O O O O O O O Si O O O Si O Si O Si O O O Si O Hf Hf Hf O O O O O O O O O O O O Hf Hf Hf O O Hf Hf Hf O Hf Hf O Hf Hf O O O O O Hf O O O Hf Hf O Hf O O O Hf O Hf O O O O O O O O Hf O O O O O O Hf Hf Hf O Hf O O O O O Ho O O O O O Ho O O Gd Ho Gd O Ho Ho O Ho O O", "tags": "11100010111010010101100000010100011110001100100101010010101101101001010122221122211221111112112221212121112211112111221221111222221221212221112211111111111111111111", "positions_angstrom": [[0.663, 4.916, 12.366], [9.023, 5.273, 9.726], [5.209, 9.157, 10.008], [1.648, 9.165, 5.525], [3.771, 7.743, 5.148], [7.476, 1.032, 5.788], [8.484, 2.932, 14.878], [8.667, 5.42, 8.202], [7.728, -0.231, 11.63], [1.403, 10.359, 13.506], [6.641, 3.467, 10.843], [5.131, 8.196, 5.934], [3.954, 0.048, 14.01], [7.151, 5.95, 8.082], [3.136, 3.356, 7.091], [-0.13, 9.877, 15.593], [9.757, 3.975, 6.179], [7.886, 3.553, 13.273], [4.71, 3.02, 7.063], [4.068, 3.928, 10.651], [1.975, 4.442, 9.175], [0.182, 9.459, 6.141], [2.316, 7.725, 5.844], [6.136, 0.165, 7.811], [9.752, 8.157, 5.804], [8.655, 4.036, 7.368], [6.038, 0.501, 6.251], [3.429, 9.943, 11.656], [9.465, 2.635, 5.374], [2.971, 5.145, 10.232], [4.958, 1.707, 6.125], [1.26, 6.576, 5.425], [10.224, 6.617, 5.989], [4.893, 9.237, 11.62], [5.026, 5.351, 12.734], [5.315, 2.873, 10.181], [1.19, 4.671, 13.96], [5.891, 5.716, 7.093], [1.317, 1.88, 8.392], [0.708, 3.971, 6.896], [6.034, -0.006, 9.418], [5.738, 6.687, 13.132], [0.189, 0.71, 8.551], [9.818, 6.382, 7.561], [7.254, 1.779, 14.667], [0.458, 9.828, 7.717], [9.933, 0.17, 5.426], [2.37, 1.839, 12.337], [9.016, 1.282, 6.142], [5.777, 6.973, 14.759], [6.062, 6.858, 5.919], [-0.015, 0.597, 10.141], [9.345, 1.273, 7.762], [4.539, 5.926, 7.984], [3.335, 6.726, 9.821], [2.402, 7.455, 7.454], [8.975, 9.525, 12.3], [9.585, 5.311, 5.251], [2.868, 0.391, 12.85], [4.753, 7.927, 12.606], [4.741, 8.423, 7.505], [7.542, 10.252, 10.017], [1.322, 9.626, 14.994], [5.104, 2.772, 8.607], [6.928, 2.261, 13.018], [5.697, 9.625, 5.428], [1.774, 3.389, 7.961], [2.141, 5.214, 11.679], [5.662, 4.224, 6.493], [6.281, 9.836, 12.286], [3.788, 7.325, 8.261], [5.358, 1.203, 10.329], [4.384, 4.058, 22.834], [7.885, 9.31, 22.852], [6.134, 1.393, 21.738], [7.884, 0.278, 21.46], [2.605, 1.714, 19.613], [5.05, 3.78, 15.171], [6.136, 8.016, 23.222], [4.386, 2.805, 21.249], [7.888, 8.06, 21.267], [4.348, 7.333, 17.366], [9.358, 8.894, 18.43], [6.132, 5.205, 23.267], [6.131, -0.041, 23.274], [7.271, 6.738, 12.548], [4.33, 1.781, 17.563], [4.648, 8.049, 19.192], [5.889, 0.282, 18.049], [8.981, 4.867, 17.126], [6.114, 6.751, 19.706], [4.384, 0.277, 21.452], [1.084, 6.32, 15.398], [2.948, 5.817, 17.792], [4.384, 9.312, 22.849], [0.884, 0.279, 21.453], [0.884, 4.059, 22.84], [0.784, 2.96, 19.17], [4.387, 8.057, 21.266], [7.918, 7.618, 19.038], [7.883, 4.057, 22.838], [5.328, 2.237, 12.977], [2.634, -0.038, 23.27], [2.664, 2.437, 15.053], [5.5, -0.306, 16.238], [2.986, 5.651, 15.86], [2.636, 6.648, 21.747], [9.631, 2.766, 23.213], [9.671, 6.74, 19.686], [2.469, -0.391, 16.093], [4.214, 3.068, 19.126], [0.654, 8.007, 19.045], [9.637, 8.018, 23.223], [7.969, 2.602, 19.082], [7.738, 0.975, 17.895], [1.182, 9.87, 18.614], [7.885, 5.533, 21.454], [9.634, 1.396, 21.742], [1.203, 7.001, 17.417], [9.636, 6.649, 21.748], [2.636, 5.206, 23.267], [9.619, 3.992, 18.912], [4.063, 9.915, 18.764], [9.749, 1.536, 19.588], [4.65, 4.69, 18.123], [2.636, 2.766, 23.205], [0.88, 2.806, 21.256], [9.636, -0.039, 23.274], [2.634, 1.395, 21.736], [7.884, 2.806, 21.252], [1.089, 1.894, 17.411], [9.634, 5.206, 23.268], [0.886, 5.53, 21.453], [2.363, 4.186, 18.966], [0.885, 8.056, 21.266], [0.862, 2.961, 15.495], [0.884, 9.313, 22.848], [6.135, 6.648, 21.746], [6.133, 2.764, 23.207], [2.608, 0.479, 17.88], [6.012, 1.867, 19.596], [7.85, 6.478, 17.453], [4.386, 5.531, 21.449], [2.634, 8.018, 23.22], [8.01, 4.457, 15.453], [0.063, 1.49, 12.036], [7.252, 3.931, 17.889], [9.717, 6.799, 15.227], [7.931, 1.333, 12.1], [1.881, 8.098, 14.722], [-0.111, 3.654, 11.75], [9.775, 0.296, 17.467], [9.275, 2.62, 16.405], [6.467, 9.078, 18.851], [4.283, 8.599, 15.247], [4.854, 1.66, 15.225], [3.643, 3.829, 13.291], [10.134, 6.164, 12.396], [8.156, 4.851, 11.504], [5.917, 5.238, 16.305], [9.962, 2.4, 14.152], [9.02, 7.667, 13.402], [0.509, 4.631, 16.568], [2.716, 7.084, 19.556]]}, "notes_on_the_results": {"known_limit": "Where our DFT code holds a lanthanide's 4f shell in the core, it uses pslibrary's PAW files with an added f projector. That projector was set by agreement with VASP, so a repeat in VASP isn't wholly independent. "}, "run_times": ["melt and quench of 2 cells with the learned potential PET-MAD, 64 runs (164 atoms): 2,476 to 5,236 s each on 4 vCPUs (AMD EPYC, Intel Xeon).", "r²SCAN relaxation in VASP, 128 runs (164 atoms): 1,748 to 6,874 s each on 16 vCPUs (AMD EPYC, Intel Xeon).", "HSE06 single point in VASP, 4 runs (164 atoms): 1,313 to 2,103 s each on 16 vCPUs (AMD EPYC, Intel Xeon)."]}